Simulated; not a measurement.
{"formula": "Nb(S2)(P2S6)", "space_group": "Cmce", "property": "band gap under pressure", "method": {"name": "r²SCAN+rVV10, from cells of slightly less and more volume with the shape and atoms relaxed, at 0 K", "program": "dft", "known_error": "In our tests of r²SCAN on nine mostly stiff crystals without moments, the gap's dE/d ln V was on average 1.0 eV from the measured one and its dE/dP 7 meV per GPa, though a soft crystal's error per GPa can be many times that."}, "notes": ["Its molecules, chains or layers are only weakly bound to one another, so the modulus, and any slope per GPa, is rough.", "The remaining notes are on the crystal's structure and ground state.", "A real form can lie above another if it is made at high pressure or temperature. DFT can also misrank two forms, as r²SCAN puts rutile above anatase, and hcp Co above bcc.", "The gap in r²SCAN+rVV10 is typically 20 to 30% too narrow, by our tests."], "caution": "Some of these results are doubtful; see the notes after them.", "structure": {"cell": {"a": 20.206, "b": 11.619, "c": 9.576}, "sites": [["Nb", "8d", 0.0705, 0, 0], ["P", "16g", 0.1889, 0.1862, 0.0162], ["S", "8f", 0, 0.014, 0.7845], ["S", "8f", 0, 0.143, 0.1253], ["S", "16g", 0.113, 0.1896, 0.8822], ["S", "16g", 0.1668, 0.0754, 0.1673], ["S", "16g", 0.2178, 0.1476, 0.5778]], "relaxed_in": "r²SCAN+rVV10", "starting_structure": "a measured one from the Crystallography Open Database"}, "values": {"gap_slope_with_pressure_meV_per_GPa": -29.3, "gap_slope_with_log_volume_eV": 0.3, "least_direct_gap_slope_with_log_volume_eV": 0.25, "hydrostatic_bulk_modulus_GPa": 10.2}, "ground_state": {"method": "r²SCAN+rVV10", "program": "dft", "energy_above_hull_meV_per_atom": 10, "band_gap_eV": 1.55, "magnetic_order": "none"}, "notes_on_the_results": {"notes": ["With 2% less and more volume (steps of 0.02 in ln V), and the shape and atoms relaxed, the pressure changes by +0.22 and −0.19 GPa, which is a bulk modulus of 10.2 GPa. Each 1% of volume changes a by 0.03%, b by 0.17% and c by 0.81%.", "The r²SCAN+rVV10 gap changes by −6 meV when squeezed and by +6 meV when stretched, so dE/d ln V is 0.30 eV and dE/dP is −29.3 meV per GPa.", "The least direct gap changes by −5 meV when squeezed and by +5 meV when stretched, so its dE/d ln V is 0.25 eV and its dE/dP is −24.2 meV per GPa.", "A slope of under 1 eV in the volume is within the method's error, so even its sign is unsure.", "The remaining notes are on the crystal's structure and ground state.", "The crystal lies 10 meV per atom above another structure of this formula, a measured one (COD 1536801) in space group P-4n2."]}, "run_times": {"this_property": ["r²SCAN+rVV10 relaxation in a fixed cell, 6 runs (44 atoms, 32 k-points): from 21 s (1 step) to 73 s (6 steps) on 16 vCPUs (AMD EPYC), summing to 4.8 min.", "r²SCAN+rVV10 single point with band energies, 3 runs (44 atoms, 8 k-points): from 18 s (bands at 15 k-points) to 49 s (bands at 45 k-points) on 16 vCPUs (AMD EPYC), summing to 1.8 min.", "Together these used 1.7 vCPU-hours."]}}